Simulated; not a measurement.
{"formula": "MnCo", "space_group": "Cm", "property": "relaxed structure and formation energy", "method": {"name": "r²SCAN", "program": "dft", "known_error": "On magnetic metals in our tests, it missed measured formation enthalpies by 0.08 eV per atom and volumes by 2% on average. Its competing phases and elements may have used any of our builds. Put on one zero, their energies agreed within 0.13 meV per atom in nine of ten, but about one magnetic run in fifty ended in another state."}, "notes": ["A learned potential took the relaxation's first steps, and DFT finished it. No distortion of lower symmetry was looked for, except any that an order of spins or orbitals brings, so the crystal may be unstable against one.", "The hull is built from a list of measured and predicted phases of these elements, in the same method. Most of those were relaxed by a learned potential and then loosely by DFT, which in a few left the potential's cell as it was.", "In our tests the cohesive energies of 22 transition metals missed by 0.4 eV per atom on average, and a compound carries its elements' errors in proportion.", "The states at the Fermi level are averaged over about 0.1 eV.", "A label such as Mn1 counts that element's sites, in the structure's order.", "The formation energy is relative to antiferromagnetic δ-Mn (lower in r²SCAN than its usual form) and ferromagnetic fcc Co (lower in r²SCAN than its usual form).", "r²SCAN puts the magnetic metals Cr, Fe and Co too low in energy beside many of their compounds, so one that has been made can seem unstable, most of all where that element is among its competing phases. In our tests, the formation energies of CoSb, Co₂P, Zr₂Co, HfCo₂, FeGe, FeSi and Cr₃Si lay about 0.1 to 0.2 eV per atom above measured ones, but those of Pt's alloys with Cr or Fe (CrPt₃, FePt, FePt₃ and Fe₃Pt) lay about as far below.", "r²SCAN can give a metal moments that are too large, or that the real one lacks, and can choose the wrong order.", "r²SCAN's large moments on Mn made several metals' volumes over 5% too large in our tests."], "caution": "Some of these results are doubtful; see the notes after them.", "structure": {"cell": {"a": 8.949, "b": 2.936, "c": 5.917, "beta": 109.33}, "sites": [["Mn", "2a", 0, 0, 0], ["Mn", "2a", 0.0034, 0, 0.5116], ["Mn", "2a", 0.3275, 0, 0.1711], ["Co", "2a", 0.3169, 0, 0.6616], ["Co", "2a", 0.6653, 0, 0.3408], ["Co", "2a", 0.6674, 0, 0.8364]], "relaxed_in": "r²SCAN", "before_relaxation": {"source": "a calculated one from the Alexandria database", "space_group": "Cm", "cell": {"a": 8.985, "b": 2.457, "c": 5.849, "beta": 103.94}, "sites": [["Mn", "2a", 0, 0, 0], ["Mn", "2a", 0.0569, 0, 0.6153], ["Mn", "2a", 0.3862, 0, 0.2815], ["Co", "2a", 0.3356, 0, 0.6702], ["Co", "2a", 0.6641, 0, 0.3342], ["Co", "2a", 0.7218, 0, 0.9482]]}}, "values": {"formation_energy_eV_per_atom": -0.088, "energy_above_hull_meV_per_atom": 100, "cohesive_energy_eV_per_atom": 4.07, "band_gap_eV": 0.0, "states_at_fermi_level_per_eV_per_atom": 0.52, "unenhanced_sommerfeld_coefficient_mJ_per_K2_per_mol_of_atoms": 1.24, "density_g_per_cm3": 7.73, "volume_Å3_per_atom": 12.22, "magnetic_order": "antiferromagnetic", "kind_of_order_is_decided_in_this_method": true, "net_moment_μB_per_formula_unit": 0.0, "dimensions_of_bonding": 3, "is_polar": true, "nearest_neighbours_Å": {"Co–Co": 2.43, "Mn–Co": 2.48}, "neighbours": {"Mn1": "7 Co at 2.51 to 2.81 Å and 7 Mn at 2.57 to 3.02 Å", "Mn2": "8 Co at 2.48 to 2.86 Å and 6 Mn (2 at 2.57 and 4 at 2.90 to 3.02 Å)", "Mn3": "7 Co (4 at 2.50 and 3 at 2.85 to 2.98 Å) and 7 Mn (4 at 2.57, 1 at 2.77 and 2 at 2.94 Å)", "Co1": "7 Co (4 at 2.43 to 2.44 and 3 at 2.94 to 2.96 Å) and 7 Mn at 2.58 to 2.98 Å", "Co2": "2 Co at 2.43 Å and 8 Mn (6 at 2.50 to 2.54 and 2 at 2.85 to 2.86 Å)", "Co3": "7 Co (2 at 2.44 and 5 at 2.93 to 2.99 Å) and 7 Mn at 2.48 to 2.81 Å"}, "lowest_mixture_of_other_formulas": [{"formula": "MnCo2", "space_group": "Cmmm", "share_of_atoms": 0.5, "formation_energy_eV_per_atom": -0.151, "structure_is_from": "our own calculations"}, {"formula": "Mn2Co", "space_group": "I4/mmm", "share_of_atoms": 0.5, "formation_energy_eV_per_atom": -0.227, "structure_is_from": "our own calculations"}], "energy_above_that_mixture_meV_per_atom": 100}, "notes_on_the_results": {"notes": ["The crystal's relaxation moved far from the starting structure.", "Another structure of this formula, one from the Materials Project in space group Pm-3m, lies 30 meV per atom below the crystal. That structure has a formation energy of −0.118 eV per atom and 11.5 Å³ per atom, and is listed with 2 atoms in its primitive cell. On its own mesh of k-points, that structure's gap is zero in r²SCAN."]}, "run_times": {"relaxation_and_ground_state": ["The learned potential PET-OMat, first guess at the structure, which DFT may not use (6 atoms): 8 s on 4 vCPUs (AMD EPYC).", "r²SCAN single point, 7 runs (6 atoms, spin-polarised): from 28 s (144 k-points) to 2.3 min (768 k-points, light settings) on 4 vCPUs (Intel Xeon), summing to 9.3 min.", "r²SCAN single point, 62 runs (spin-polarised): from 7 s to 71 s (both of those: 6 atoms, 720 k-points, light settings) on 16 vCPUs, summing to 22 min.", "r²SCAN relaxation, 8 runs (spin-polarised): from 11 s (6 atoms, 525 k-points, 4 steps) to 2.4 min (6 atoms, 525 k-points, 26 steps) on 16 vCPUs, summing to 6.0 min.", "r²SCAN single point with band energies (12 atoms, 594 k-points, bands at 407 k-points, spin-polarised): 1.9 min on 16 vCPUs (Intel Xeon).", "Together these used 8.6 vCPU-hours."]}}